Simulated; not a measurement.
{"material": "amorphous Si₉₃Al₇ oxynitride with 37% N", "family": "silicate glasses and oxynitrides", "design": {"base": "Si", "second": "Al", "second_percent": 7, "third": null, "third_percent": 0, "fourth": null, "fourth_percent": 0, "nitrogen": 37}, "nominal_atomic_percent": {"Al": 2.63, "N": 23.08, "O": 39.3, "Si": 34.99}, "method": "One cell of this glass, which learned potentials quenched from the melt and DFT then relaxed. One cell's values scatter about the glass's. Springs kept the hot anions from pairing. So fast a quench leaves more disorder than a real glass has, and the composition may really crystallise or unmix. VASP then calculated the cells in r²SCAN+rVV10 at one k-point, without spin. A cell counts as relaxed if no force is over 0.15 eV/Å. A learned potential proposes how the ions follow a strain or a field, and directions in which it slides are pinned. That can leave one cell's modulus a fifth too high. The moduli are Voigt's averages, an upper bound. Neighbours are counted within 1.32 times the cation's usual distance to its three nearest anions, and their means are over the cations. The mean bond length averages each kind of bond's median. The formation energy is from the elements' crystals and molecules, whose runs had their own cutoff and k-meshes, with no correction. The electrons' responses are plain r²SCAN's. The spectrum is of independent electrons on a finer mesh, with the empty bands raised by HSE06's shift. Tauc's line is fitted where α is 30,000 to 200,000 per cm, and no gap is given where it ends well below the cells' lowest transitions. The index is at 633 nm, from ε∞ in a finite field, with that spectrum's dispersion.", "check_against_measurements": {"summary": "Against measurements on dense films and bulk glasses of oxides and oxynitrides, this method's mean error, and its root-mean-square error in a change, were: density 1% low and 5% (45 cases); Young's modulus 18% low and 21% (29 cases); index 1% high and 3% (34 cases); dielectric constant κ 3% low and 37% (76 cases); Tauc gap 13% low and 23% (31 cases, and 1 with no value). Over amorphous materials of all sorts, they were 1% high and 2% for 50 bond lengths, and 1% high and 13% for 53 coordination numbers. No formation energy or thermal conductivity was compared.", "properties": {"density": {"bar": "met", "least_change_taken_as_resolved": "12%"}, "Young's modulus": {"bar": "missed, with an error in a change of 21% (23% among films), against a bar of 11% and 64% for predicting no change", "least_change_taken_as_resolved": "26%"}, "refractive index": {"bar": "missed, with an error in a change of 4.1% among films, against a bar of 3.5% and 19% for predicting no change", "least_change_taken_as_resolved": "7%"}, "dielectric constant κ": {"bar": "missed, with an error in a change of 37% (45% among films), against a bar of 15% and 90% for predicting no change", "least_change_taken_as_resolved": "57%"}, "Tauc gap": {"bar": "missed, with an error in a change of 23%, against a bar of 9% and 39% for predicting no change", "least_change_taken_as_resolved": "26%"}, "mean bond length": {"bar": "missed, with an error in a change of 2.7% among films, against a bar of 2% and 22% for predicting no change", "least_change_taken_as_resolved": "4%"}, "mean coordination number": {"bar": "missed, with an error in a change of 13% (15% among films), against a bar of 10% and 69% for predicting no change", "least_change_taken_as_resolved": "17%"}}}, "atoms_in_the_cell": {"Al": 2, "N": 22, "O": 38, "Si": 34}, "density_g_per_cm3": 2.75, "youngs_modulus_gpa": 164.274, "mean_coordination": 4.056, "mean_bond_length_angstrom": 1.685, "formation_energy_ev_per_atom": -2.209, "bulk_modulus_gpa": 116.249, "shear_modulus_gpa": 64.957, "failures": [], "structure_from_the_learned_potential": {"cubic_cell_side_angstrom": 10.52, "positions_angstrom": {"Al": [[10.493, 9.261, 3.342], [0.77, 2.088, 6.161]], "N": [[5.438, 2.528, 6.766], [2.771, 9.681, 8.422], [9.884, 3.201, 5.596], [1.814, 3.25, 10.513], [8.042, 1.528, 6.642], [7.237, 7.949, 8.456], [10.391, 5.103, 3.483], [7.57, 5.604, 9.281], [6.29, 4.722, 0.91], [9.807, 7.832, 4.56], [0.25, 0.627, 7.18], [0.368, 7.787, 2.296], [6.17, 9.725, 2.496], [1.226, 0.112, 3.777], [2.016, 9.157, 6.027], [1.261, 5.352, 8.701], [8.557, 6.13, 2.168], [5.538, 5.57, 6.075], [3.627, 4.493, 7.548], [6.277, 7.394, 0.766], [8.446, 0.096, 8.913], [7.081, 3.493, 4.92]], "O": [[4.386, 2.671, 0.588], [3.502, 7.127, 6.985], [1.418, 2.873, 4.445], [7.856, 0.859, 0.984], [3.962, 4.438, 2.333], [6.09, 10.429, 7.668], [10.181, 7.16, 10.042], [3.121, 1.91, 2.907], [5.7, 2.501, 2.857], [3.624, 1.997, 8.774], [4.074, 9.073, 0.545], [6.283, 9.798, 10.196], [5.624, 3.739, 9.084], [1.062, 7.828, 7.896], [7.7, 6.852, 5.951], [8.073, 4.481, 7.113], [7.864, 2.801, 9.832], [7.796, 1.171, 3.567], [4.248, 3.613, 4.693], [8.246, 3.418, 2.522], [3.655, 5.08, 10.34], [6.277, 6.199, 3.427], [1.342, 5.113, 5.882], [9.005, 9.688, 2.603], [5.101, 6.501, 8.826], [2.514, 0.999, 5.992], [1.548, 6.022, 0.774], [5.748, 8.239, 4.898], [10.104, 1.66, 10.248], [0.508, 2.105, 2.1], [2.564, 0.653, 0.19], [1.485, 2.997, 7.422], [3.846, 9.827, 4.026], [5.929, 0.33, 5.133], [8.841, 9.353, 6.586], [9.493, 6.723, 7.417], [9.993, 4.118, 0.846], [1.611, 8.699, 0.129]], "Si": [[6.253, 6.709, 4.976], [7.192, 2.653, 3.456], [7.934, 6.029, 7.65], [2.815, 9.648, 10.185], [6.358, 1.054, 6.549], [0.33, 2.753, 0.624], [9.89, 6.769, 3.205], [2.038, 4.937, 10.217], [4.507, 5.951, 7.431], [0.225, 6.699, 8.611], [8.318, 3.178, 6.117], [6.963, 4.13, 9.905], [4.538, 3.111, 8.064], [1.915, 4.504, 7.323], [9.123, 0.318, 7.338], [8.521, 1.322, 10.117], [3.091, 2.118, 10.303], [2.506, 10.207, 4.832], [9.072, 7.876, 6.025], [7.734, 0.066, 2.386], [6.499, 6.945, 9.59], [1.814, 10.506, 7.187], [5.551, 3.833, 5.621], [2.499, 8.29, 7.358], [4.618, 4.285, 0.853], [5.66, 9.014, 0.951], [4.218, 3.076, 3.182], [6.864, 6.153, 1.849], [0.779, 7.456, 0.732], [5.46, 9.669, 4.117], [1.541, 1.704, 3.242], [7.03, 9.607, 8.76], [0.434, 4.234, 4.81], [9.292, 4.585, 2.235]]}}, "structure_relaxed_by_dft": {"cubic_cell_side_angstrom": 10.514, "positions_angstrom": {"Al": [[10.488, 9.25, 3.35], [0.774, 2.098, 6.149]], "N": [[5.438, 2.518, 6.765], [2.78, 9.68, 8.416], [9.879, 3.215, 5.602], [1.813, 3.249, 10.514], [8.039, 1.539, 6.644], [7.26, 7.904, 8.456], [10.393, 5.096, 3.469], [7.573, 5.593, 9.305], [6.284, 4.71, 0.921], [9.824, 7.823, 4.561], [0.252, 0.64, 7.17], [0.362, 7.79, 2.29], [6.167, 9.729, 2.495], [1.216, 0.114, 3.773], [2.023, 9.165, 6.026], [1.266, 5.355, 8.695], [8.552, 6.122, 2.167], [5.531, 5.571, 6.069], [3.628, 4.488, 7.547], [6.264, 7.381, 0.779], [8.452, 0.078, 8.905], [7.081, 3.496, 4.922]], "O": [[4.385, 2.659, 0.591], [3.494, 7.121, 6.986], [1.407, 2.869, 4.44], [7.851, 0.847, 0.982], [3.945, 4.431, 2.33], [6.106, 10.394, 7.651], [10.167, 7.164, 10.032], [3.11, 1.908, 2.904], [5.694, 2.5, 2.859], [3.622, 1.989, 8.769], [4.077, 9.08, 0.546], [6.297, 9.755, 10.177], [5.62, 3.738, 9.086], [1.057, 7.832, 7.888], [7.696, 6.876, 5.937], [8.055, 4.516, 7.107], [7.856, 2.78, 9.81], [7.799, 1.173, 3.574], [4.24, 3.603, 4.7], [8.246, 3.406, 2.511], [3.653, 5.077, 10.334], [6.276, 6.194, 3.432], [1.344, 5.119, 5.878], [8.996, 9.677, 2.621], [5.1, 6.509, 8.821], [2.508, 1.012, 5.978], [1.539, 6.018, 0.781], [5.744, 8.246, 4.889], [10.099, 1.648, 10.237], [0.497, 2.116, 2.097], [2.55, 0.654, 0.194], [1.488, 2.995, 7.423], [3.84, 9.831, 4.017], [5.927, 0.341, 5.126], [8.83, 9.348, 6.586], [9.493, 6.725, 7.408], [9.976, 4.12, 0.823], [1.62, 8.683, 0.114]], "Si": [[6.249, 6.715, 4.979], [7.19, 2.655, 3.459], [7.921, 6.069, 7.683], [2.816, 9.646, 10.178], [6.363, 1.051, 6.547], [0.323, 2.754, 0.615], [9.888, 6.765, 3.2], [2.035, 4.937, 10.216], [4.503, 5.946, 7.428], [0.228, 6.7, 8.604], [8.315, 3.202, 6.13], [6.963, 4.115, 9.91], [4.539, 3.106, 8.06], [1.917, 4.504, 7.318], [9.123, 0.324, 7.328], [8.515, 1.305, 10.105], [3.085, 2.115, 10.299], [2.5, 10.208, 4.824], [9.078, 7.874, 6.017], [7.731, 0.067, 2.391], [6.493, 6.924, 9.607], [1.818, 0.001, 7.189], [5.549, 3.83, 5.622], [2.497, 8.291, 7.35], [4.615, 4.277, 0.852], [5.66, 9.007, 0.954], [4.209, 3.072, 3.185], [6.858, 6.138, 1.855], [0.773, 7.456, 0.728], [5.455, 9.676, 4.111], [1.529, 1.703, 3.236], [7.046, 9.574, 8.741], [0.434, 4.24, 4.805], [9.287, 4.579, 2.225]]}}, "run_times": ["melt and quench on the learned potential PET-MAD-S 1.6 (with VASP's single points, to correct its pressure), 6 runs (96 to 101 atoms): 6,114 to 8,277 s each on 4 vCPUs (AMD EPYC).", "r²SCAN+rVV10 relaxation in VASP, 6 runs (96 to 101 atoms): 213 to 512 s each on 16 vCPUs (AMD EPYC).", "r²SCAN response to a field in VASP, 4 runs (101 atoms): 1,028 to 1,506 s each on 16 vCPUs (AMD EPYC).", "r²SCAN response to a field in VASP (again, by damped steps, as the Born charges had missed their sum rule), 2 runs (101 atoms): 1,107 to 2,225 s each on 16 vCPUs (AMD EPYC).", "r²SCAN+rVV10 force constants in VASP, 4 runs (101 atoms): 440 to 708 s each on 16 vCPUs (AMD EPYC).", "r²SCAN+rVV10 elastic constants in VASP, 6 runs (96 to 101 atoms): 576 to 1,299 s each on 16 vCPUs (AMD EPYC, Intel Xeon).", "HSE06 levels in VASP, 4 runs (101 atoms): 117 to 405 s each on 16 vCPUs (AMD EPYC).", "r²SCAN optical spectrum in VASP, 4 runs (101 atoms): 381 to 745 s each on 16 vCPUs (AMD EPYC)."]}